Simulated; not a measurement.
{"formula": "TlPbSbBr6", "space_group": "P-31c", "property": "Mössbauer parameters", "of": {"nucleus": "121Sb"}, "method": {"name": "r²SCAN+rVV10", "program": "dft", "known_error": "In our tests its isomer shifts missed 16 measured ones by 0.5 mm/s on average, and its quadrupole couplings missed 83 measured ones of various elements, three of them Sb's, by 10% in the median."}, "notes": ["The parameters are for atoms at rest. Velocities are for the γ ray of 37.13 keV. The coupling is eQVzz, for the ground level's tabulated quadrupole moment Q of −543 mb (Stone, IAEA, INDC(NDS)-0833, 2021).", "The isomer shift is against InSb, from the density at the nucleus by a straight line that is fitted to the measured shifts of 16 sites. In our tests that line put InSb itself at +0.47 mm/s, and not at zero. How well it ranks similar crystals hasn't been tested.", "Spin–orbit coupling is left out, which can move the gradients at and beside Tl, Pb and Sb. In our tests it moved some heavy elements' by next to nothing, and Bi's in Bi₂Se₃ by over half.", "The remaining notes are on the crystal's structure and ground state.", "Without spin–orbit coupling, the gap in r²SCAN+rVV10 of a halide of Tl or Pb is typically about 10% too narrow.", "With spin–orbit coupling a gap in r²SCAN+rVV10 is usually too narrow, so it needn't be nearer the real one than the gap without."], "structure": {"cell": {"a": 7.51, "c": 13.662}, "sites": [["Tl", "2b", 0, 0, 0], ["Pb", "2c", "1/3", "2/3", 0.25], ["Sb", "2d", "2/3", "1/3", 0.25], ["Br", "12i", 0.0215, 0.3763, 0.6274]], "relaxed_in": "r²SCAN+rVV10", "starting_structure": "a calculated one from the Alexandria database"}, "values": {"sites": {"Sb": {"isomer_shift_mm_per_s": -9.79, "quadrupole_coupling_mm_per_s": -0.1, "Vzz_1e21_V_per_m2": 0.22, "asymmetry": 0, "Vzz_axis": "along c"}}}, "ground_state": {"method": "r²SCAN+rVV10", "program": "dft", "energy_above_hull_meV_per_atom": 52, "magnetic_order": "none"}, "notes_on_the_results": {"notes": ["By Löwdin's projections, Sb's valence shell holds 1.97 s and 2.10 p electrons, of which the p orbital along the axis of Vzz holds 0.70 electrons, and the two across it 0.70 each on average. These counts move charge from anions to cations, so they compare only between sites with like neighbours, and to about 0.03 electron. In our tests an imbalance of under 0.2 electron followed the gradient poorly. In a few test crystals an s electron was worth about −19 mm/s of shift, and a p electron +1."]}, "run_times": {"this_property": ["r²SCAN+rVV10 single point with electric field gradients (18 atoms, 75 k-points): 17 s on 16 vCPUs (Intel Xeon).", "r²SCAN+rVV10 single point (18 atoms, 75 k-points): 26 s on 16 vCPUs (Intel Xeon).", "Together these used 11 vCPU-minutes."]}}